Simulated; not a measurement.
{"formula": "HfNiSn", "space_group": "F-43m", "property": "the formation energy and the cohesive energy", "method": {"name": "the RPA on formation and cohesion, starting from the crystal as relaxed in r²SCAN", "program": "VASP 6.6.1", "as_run": ["VASP calculated the energy by the RPA, with exact exchange, on r²SCAN's orbitals, for the structure that r²SCAN relaxed, and moved no atom."], "by_quantity": ["formation energy: RPA; from white Sn", "cohesive energy: RPA"], "in_general": "Exact exchange plus correlation in the random-phase approximation (RPA), on r²SCAN's orbitals, for the relaxed crystal, its elements and most free atoms, without vibrations. It takes metals and magnets. In our tests it missed 41 measured formation enthalpies by 0.05 eV per atom on average, and r²SCAN by 0.07. Twelve light insulators' cohesive energies were 0.1 to 0.4 eV per atom below the measurements in Goldzak et al. (2022). VASP gives the exchange and correlation energies. In a second check, our DFT code repeats them for the crystal and most elements, but no free atom. Our own scripts combine and extrapolate runs with several cutoffs, k-meshes, boxes and frozen cores.", "caveats": ["The error is judged from the changes with the k-mesh and from tests against a second program. The cohesive energy's error also has an allowance for the free atoms, which is largest, and partly a guess, for an open d shell. Both errors leave out the RPA's own error.", "The RPA's orbitals, r²SCAN's and not PBEsol's, were chosen here partly because they matched measured energies and volumes slightly better, in tests that may have included this crystal."]}, "notes": ["VASP calculated the energy by the RPA, with exact exchange, on r²SCAN's orbitals, for the structure that r²SCAN relaxed, and moved no atom.", "The error is judged from the changes with the k-mesh and from tests against a second program. The cohesive energy's error also has an allowance for the free atoms, which is largest, and partly a guess, for an open d shell. Both errors leave out the RPA's own error. The calculations went as far as 216 k-points for HfNiSn."], "structure": {"cell": {"a": 6.077}, "sites": [["Hf", "4a", 0, 0, 0], ["Ni", "4c", 0.25, 0.25, 0.25], ["Sn", "4b", 0.5, 0.5, 0.5]], "relaxed_in": "r²SCAN", "starting_structure": "a calculated one from the Materials Project"}, "values": {"formation_energy_by_the_RPA_in_eV_per_atom": "-0.69 (from white Sn)", "cohesive_energy_by_the_RPA_in_eV_per_atom": 5.32}, "notes_on_the_results": {"notes": ["Formation energy by the RPA: −0.69 ± 0.04 eV per atom, from hcp Hf (space group P6_3/mmc), ferromagnetic fcc Ni (space group Fm-3m) and white Sn (space group I4_1/amd), whose energies were found beforehand. r²SCAN makes the moments of metallic Ni too large, so the magnetic part of its energy is the RPA's on PBEsol's orbitals, which in VASP changes the metal's energy by only 0.001 eV for each Ni atom. Solid Hf, Ni and Sn are as r²SCAN+rVV10 relaxed them.", "r²SCAN itself gives a formation energy of −0.681 eV per atom, from grey Sn (space group Fd-3m). From the RPA's forms of the elements it would give about −0.72.", "Cohesive energy by the RPA: 5.32 ± 0.23 eV per atom, from free atoms, without zero-point motion. For comparison, it gives 6.3 ± 0.3 for hcp Hf, 4.3 ± 0.6 for ferromagnetic fcc Ni and 3.28 for white Sn, in eV per atom.", "r²SCAN itself gives a cohesive energy of 5.44 eV per atom. On the same structure as the RPA, exact exchange alone gives 0.9 eV per atom. All of these leave out spin–orbit coupling, which lowers a free atom of Hf or Sn, whose shell is open. That alone would make a measured cohesive energy lower."], "on_the_method": {"uncertainty_of_the_calculation": {"formation energy": "0.04 eV per atom", "cohesive energy": "0.23 eV per atom"}}}, "run_times": {"this_calculation": ["Choice of k-meshes: 1 s on 4 vCPUs (AMD EPYC).", "VASP, r²SCAN ground state (3 atoms, 18×18×18 k-mesh): 1.8 min on 16 vCPUs (AMD EPYC).", "VASP, RPA@r²SCAN total energy with its ground state (3 atoms, 3×3×3 k-mesh, 460 eV cutoff, all bands, 307 eV response cutoff): 4.2 min on 32 vCPUs (AMD EPYC).", "VASP, EXX@r²SCAN energy with its ground state, 2 runs (3 atoms, 3×3×3 k-mesh): 27 to 30 s each on 16 vCPUs.", "VASP, RPA@r²SCAN total energy at reduced cutoffs with its ground state, 2 runs (3 atoms, 380 eV cutoff, bands to 198 eV, 135 eV response cutoff): 47 s (3×3×3 k-mesh) and 2.3 min (4×4×4 k-mesh) on 16 vCPUs (AMD EPYC).", "VASP, RPA@r²SCAN total energy at reduced cutoffs with its ground state (3 atoms, 6×6×6 k-mesh, 380 eV cutoff, bands to 198 eV, 135 eV response cutoff): 7.6 min on 32 vCPUs (AMD EPYC).", "Together these used 7.9 vCPU-hours."]}}